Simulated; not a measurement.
{"material": "amorphous Al₄₉Si₃₂Hf₁₉ oxynitride with 20% N", "nominal_atomic_percent": {"Al": 18.88, "Hf": 7.32, "N": 12.29, "O": 49.18, "Si": 12.33}, "how_its_cells_were_made": "The learned potential PET-MAD-S 1.6 cooled 6 melts of about 97 atoms (starting temperature 3700 to 4300 K) at 81 to 95 K/ps, with its pressure corrected to DFT's, to 45% of their starting temperature, and then to 300 K in a few ps. VASP, in r²SCAN+rVV10 without spin, then relaxed each glass's atoms and volume at 0 K. Springs kept the hot anions from pairing. So fast a quench leaves more disorder than a real glass has, and the composition may really crystallise or unmix.", "cell": "Number 1 of 6. One cell's values scatter about the glass's.", "atoms_in_the_cell": {"Al": 18, "Hf": 7, "N": 12, "O": 47, "Si": 12}, "structure": {"method": "A learned potential's quench, last relaxed in r²SCAN+rVV10 by our DFT code.", "cubic_cell_side_angstrom": 10.355, "positions_angstrom": {"Al": [[9.67, 1.22, 2.51], [0.29, 9.43, 7.1], [3.04, 0.0, 8.47], [4.6, 1.9, 0.33], [8.44, 9.02, 2.5], [4.4, 3.21, 2.72], [3.19, 2.9, 7.66], [6.06, 6.98, 3.18], [1.79, 3.9, 4.68], [1.77, 2.8, 10.04], [9.01, 5.85, 2.85], [8.44, 1.15, 7.42], [7.35, 0.7, 0.06], [0.82, 7.71, 9.66], [5.36, 5.54, 7.67], [10.31, 3.63, 7.85], [1.99, 6.23, 7.2], [1.87, 4.97, 1.95]], "Hf": [[6.07, 8.32, 0.53], [5.38, 1.05, 6.05], [10.21, 0.05, 10.05], [4.11, 5.11, 4.97], [7.69, 8.37, 8.06], [6.35, 4.94, 0.31], [2.45, 0.12, 1.4]], "N": [[0.49, 5.77, 2.8], [8.44, 5.02, 1.11], [7.42, 7.1, 9.82], [1.82, 8.21, 3.93], [6.86, 1.98, 7.02], [0.4, 5.2, 7.15], [1.14, 1.32, 0.5], [4.44, 6.87, 3.95], [5.51, 3.74, 4.09], [8.75, 0.02, 1.3], [6.58, 8.74, 2.72], [2.92, 4.15, 3.26]], "O": [[6.06, 9.7, 6.83], [1.28, 10.27, 8.33], [3.76, 1.19, 7.3], [5.89, 0.43, 1.32], [8.86, 9.86, 6.98], [8.75, 7.39, 1.85], [0.95, 4.03, 0.71], [3.48, 2.89, 9.67], [3.68, 0.36, 10.09], [2.9, 3.48, 5.96], [5.68, 0.74, 4.1], [5.82, 7.38, 7.46], [9.55, 2.37, 6.69], [9.78, 8.64, 8.93], [8.47, 6.89, 7.03], [1.97, 5.79, 5.11], [0.78, 7.67, 6.91], [9.89, 6.68, 4.9], [8.87, 1.4, 4.12], [0.33, 3.14, 4.44], [0.88, 10.14, 5.61], [6.82, 4.44, 8.68], [8.66, 1.06, 9.16], [10.2, 6.4, 10.16], [4.12, 8.96, 5.46], [9.27, 2.69, 1.68], [3.74, 1.7, 1.96], [5.9, 6.43, 1.52], [4.86, 3.6, 7.63], [0.96, 0.38, 2.99], [9.56, 9.05, 3.8], [3.99, 9.47, 2.89], [1.29, 8.96, 0.48], [7.38, 5.86, 3.76], [6.78, 9.61, 9.51], [9.46, 3.55, 9.38], [8.26, 3.87, 5.01], [1.5, 2.92, 8.28], [6.08, 5.27, 5.99], [3.69, 8.85, 7.94], [5.34, 3.5, 1.21], [4.19, 8.05, 0.13], [6.17, 2.02, 9.64], [2.26, 6.83, 8.98], [4.75, 5.73, 9.42], [3.72, 5.93, 6.91], [2.92, 5.93, 0.99]], "Si": [[9.92, 6.5, 6.54], [6.25, 2.96, 8.24], [0.99, 6.68, 4.1], [3.52, 6.63, 10.07], [6.83, 4.54, 4.73], [5.57, 10.14, 2.82], [8.74, 6.58, 0.37], [4.84, 8.57, 6.9], [9.31, 2.63, 5.03], [9.62, 3.82, 0.6], [3.55, 8.29, 4.06], [0.69, 9.57, 4.14]]}}, "density": {"method": "The volume that VASP's r²SCAN+rVV10 gave after the learned potential's quench.", "known_error": "It was 4% from the measured density (root mean square) in 45 oxide glasses and dense films.", "g_per_cm3": 4.47}, "thermal_conductivity": {"method": "Calculated by the harmonic theory of Allen and Feldman, in r²SCAN+rVV10 without spin, by our plane-wave PAW DFT code. That relaxed the cell's atoms again at its volume, to 0.003 eV/Å, and found its force constants by perturbation theory, at 500 eV and Γ. They were interpolated to 4×4×4 wavevectors, with the long-ranged forces of the Born charges. A mode's diffusivity sums its couplings to the others by the heat flux, and we gave that sum's delta function a Gaussian's standard deviation of 1.6 meV, which is four spacings of the lower half of the modes. The modes have Bose–Einstein statistics, and the structure is frozen at every temperature. Anharmonicity, the long free paths of sound waves, any electrons' heat and a film's interfaces are left out.", "known_error": "It usually reads low, and it failed its check on films. For about 55 bulk oxide glasses at room temperature, it gave a median 0.8 of the measured value, and 0.65 to 1.1 for eight in ten. About a quarter of those were measured as diffusivities, which we multiplied by our own heat capacities. For 19 oxide and nitride films the median was 0.8 too, but that range was 0.5 to 1.6, and it predicted the changes between one laboratory's films no better than assuming none. In–Zn and In–Ga–Zn oxides read 0.45 to 0.75, and no oxide of Hf or Zr could be checked. Other temperatures are nearly unchecked, and the cold values can be much lower still, as Si₃N₄'s was at 100 K.", "at_300_k_w_per_m_k": 0.964, "along_x_y_and_z_at_300_k_w_per_m_k": [0.967, 0.921, 1.0], "by_temperature_w_per_m_k": {"100 K": 0.395, "150 K": 0.599, "200 K": 0.757, "250 K": 0.875, "300 K": 0.964, "400 K": 1.08, "500 K": 1.15, "600 K": 1.19}}, "dielectric_response": {"method": "Perturbation theory in r²SCAN+rVV10 by our DFT code, on a shifted 2×2×2 mesh, with the ions' part from the harmonic modes at Γ. One soft mode can dominate that part in a cell.", "known_error": "These weren't themselves checked against measurements. In 356 oxide cells both constants were a median 2% above those of a method in VASP, whose static constant erred by about 25% against measured oxides. That one was 1.6 to 1.8 times too high for five of nine films with much La or Zr, and only 0.4 to 0.6 of the four highest measured constants, those of Nb₂O₅, SrTa₂O₆, LaLuO₃ and a bismuth borate.", "electronic_dielectric_constant": 3.32, "static_dielectric_constant": 11.5, "mean_born_charges_e": {"Al": 2.84, "Hf": 4.39, "N": -2.3, "O": -1.99, "Si": 3.26}}, "run_times": ["r²SCAN+rVV10 relaxation, perturbation theory with a field and Allen–Feldman sums in our DFT code (96 atoms): 380 s on 16 vCPUs (AMD EPYC)."]}